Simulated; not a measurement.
{"step": "cyclo[C(CH)CHCHCHCH]* + O* → cyclo[C(C)CHCHCHCH]* + OH*", "face": "Ir(211)", "about": "Part of a network of reactions for the thermal atomic layer deposition of Ir on itself. The slab was cut from the crystal at rev-vdW-DF2's lattice (a = 3.859 Å), and is 8.5 Å thick, with its lowest 50% of atoms held. It has (111) terraces three atoms wide, between (100) steps. In rev-vdW-DF2's tests of this slab with Cl, CO and an adatom, a finer k-mesh than the energies' moved an energy of adsorption by up to 0.008 eV (0.4%), a wider cell (where the site was the same) by 0.009 eV (0.5%), and more held layers by 0.02 eV (1.2%), where the percentages are of those energies' mean size.", "method": "Plane-wave PAW DFT in our DFT code. rev-vdW-DF2 made the structures and vibrations, from starts that learned potentials proposed, and r²SCAN+rVV10, optB88-vdW and RPBE are single points on those structures. optB88-vdW is close kin to rev-vdW-DF2, so their agreement shows little, and RPBE has no dispersion, so it binds large fragments too weakly. A star marks what is adsorbed. Each fragment is alone in its cell on a clean face, where a film that grows is crowded and rough. Energies are electronic, with no zero-point energy unless they say so. The slab is Ir72, with its lowest 36 atoms held, in a cell of 1.09 nm² by 25 Å, with a dipole correction. Its k-mesh is 2×2 shifted for structures and 3×3 shifted for energies, which are extrapolated from a Gaussian smearing of 0.2 eV. Each energy had a search for lower electronic states. rev-vdW-DF2's also tested for a magnet, and the other methods have spin only where it found one. Wavenumbers are with the slab held still, so by the reduced mass the stretch of a bond to one of its atoms is too low, by up to about half where that atom is much the lighter. Reactants and products are each at their lowest found, and apart, from runs that aren't among those timed here. Atoms count as bonded within 1.22 times the sum of their covalent radii plus 0.1 Å, and hollows of different stacking aren't told apart.", "search": "The learned potential PET-MAD began 18 scans and 40 guesses with the bonds half made, and refined the lowest, which it also tried at 24 other places. Another learned potential climbed from 32 copies of the lowest tops. DFT tried 1 of the lowest paths, and a lower one may exist. Moves between sites and conformers are taken to be faster than the step. One calculator jumped between all these structures, which is the likely cause of any warning on its trajectory's energy.", "known_errors": ["Against 15 barriers of small molecules on Ru, Rh, Ir and NiAl, derived from measurements (three are those of functionals that match molecular beams, one of them RPBE), the mean absolute error was 0.41 eV (46% of the mean size) in rev-vdW-DF2, 0.50 (55%) in r²SCAN+rVV10, 0.35 (39%) in optB88-vdW and 0.16 (18%) in RPBE. On average rev-vdW-DF2 put the 7 from the gas 0.56 eV (77%) too low, the 5 splittings on the surface 0.29 eV (31%) too low and the 3 recombinations 0.28 eV (22%) too high. In rev-vdW-DF2, 29 differences between them of over 0.2 eV (0.87 on average) were 58% off, and 86% had the right sign. So rev-vdW-DF2 missed our pass mark (0.2 eV and 25%, with differences under 50% off and 85% right in sign). RPBE met it. Trends between faces are barely tested. No measured case had a halogen, a precursor or a large ligand, or was on Mo or a silicide.", "A random 162 steps were searched again on PET-MAD alone, about three times as hard and from another seed. In rev-vdW-DF2 its top was over 0.1 eV lower (about 14% of a typical barrier) in 24, and that much higher in 11. Only 10 of the lower ones were converged saddles that lead to the products, and those were at most 0.5 eV lower.", "As a test of the program alone, VASP made r²SCAN+rVV10 single points on the same structures for 1099 steps of smaller fragments without spin. Its barriers differed from our DFT code's by a mean 0.004 eV (0.6% of their mean size), and by at most 0.03."], "outcome": "The top is a saddle that was converged on DFT's forces, with a negative curvature along its mode. DFT relaxations from its two sides gave the structures before and after it. Those could stop at 0.05 eV/Å, so either may be a shelf and no true minimum.", "top_above_the_reactants_eV": {"rev-vdW-DF2": 1.39, "r²SCAN+rVV10": 1.45, "optB88-vdW": 1.49, "RPBE": 1.58, "range": "0.19 eV, 13% of their mean size (0.10 eV without RPBE)"}, "reaction_energy_eV": {"rev-vdW-DF2": -0.22, "r²SCAN+rVV10": -0.3, "optB88-vdW": -0.13, "RPBE": -0.2, "range": "0.17 eV, 80% of their mean size (0.17 eV without RPBE)", "signs": "agree"}, "rates": {"about": "By transition-state theory, at kT/h over the highest in free energy of the top and the two sides, with no tunnelling, diffusion or count of equivalent paths. Where two fragments meet, a constant is per site, and is to be multiplied by both coverages. The adsorbate's atoms vibrate harmonically on a rigid slab, with imaginary modes and those under 50 cm⁻¹ raised to that, which understates the entropy of what is loosely bound.", "°C": [200, 300, 400], "forward": {"rev-vdW-DF2_zero_point_change_to_the_top_eV": -0.17, "rev-vdW-DF2_prefactor_over_the_top_at_300_°C_per_s": "1.2e+13", "log10_rate_constant_per_s": {"rev-vdW-DF2": [0.0, 2.3, 4.0], "r²SCAN+rVV10": [-0.6, 1.8, 3.5], "optB88-vdW": [-1.1, 1.5, 3.3], "RPBE": [-2.0, 0.7, 2.6], "range": [2.0, 1.6, 1.4], "range_without_RPBE": [1.1, 0.8, 0.7]}}, "backward": {"rev-vdW-DF2_zero_point_change_to_the_top_eV": -0.16, "rev-vdW-DF2_prefactor_over_the_top_at_300_°C_per_s": "4.7e+12", "log10_rate_constant_per_s": {"rev-vdW-DF2": [-2.7, 0.0, 1.9], "r²SCAN+rVV10": [-4.2, -1.3, 0.8], "optB88-vdW": [-2.8, -0.1, 1.8], "RPBE": [-4.5, -1.5, 0.6], "range": [1.8, 1.5, 1.3], "range_without_RPBE": [1.5, 1.3, 1.1]}}}, "in_rev-vdW-DF2": {"apart": {"cyclo[C(CH)CHCHCHCH]*": "C to 2 Ir; C to 1 Ir (×5)", "O*": "O to 2 Ir", "cyclo[C(C)CHCHCHCH]*": "C to 3 Ir; C to 1 Ir (×4)", "OH*": "O to 2 Ir"}, "along_the_path": {"before": {"eV_against_the_top_on_the_structures_mesh": -1.0, "parting_C1–H2_Å": 1.1, "forming_H2–O12_Å": 2.5, "bonded": "C to 2 Ir; C to 1 Ir (×5); O to 2 Ir"}, "top": {"eV_against_the_top_on_the_structures_mesh": 0.0, "parting_C1–H2_Å": 1.45, "forming_H2–O12_Å": 1.22, "bonded": "C to 2 Ir; C to 1 Ir (×5); O to 2 Ir"}, "after": {"eV_against_the_top_on_the_structures_mesh": -0.74, "parting_C1–H2_Å": 2.94, "forming_H2–O12_Å": 0.98, "bonded": "C to 3 Ir; C to 1 Ir (×5); O to 2 Ir"}}, "at_the_top": {"bonds_to_the_slab_Å": {"C1–Ir(s)": [2.02, 2.17], "C3–Ir(s)": [2.26], "C4–Ir(s)": [2.18], "C6–Ir(s)": [2.18], "C8–Ir(s)": [2.44], "C10–Ir(s)": [2.12], "O12–Ir(s)": [2.02, 2.04]}, "own_bonds_Å": {"C1–C3": 1.47, "C3–C4": 1.45, "C4–C6": 1.5, "C6–C8": 1.46, "C3–C10": 1.51, "C8–C10": 1.45, "H2–O12": 1.22}, "bader_charge_e": -0.97, "bader_charges_e": {"C1": -0.39, "C3": -0.07, "C4": -0.09, "C6": -0.09, "C8": -0.1, "C10": -0.1, "O12": -0.88}, "work_function_eV": {"clean": 5.53, "with_it": 4.79}, "d_band_centre_of_the_bonded_atoms_when_clean_eV": -2.05, "largest_move_of_a_slab_atom_Å": 0.15, "wavenumbers_cm-1": "1525i 99 175 223 267 292 339 387 438 481 502 596 619 647 662 749 780 798 832 866 880 923 963 1023 1101 1130 1155 1193 1231 1247 1308 1319 3061 3070 3085 3129", "structure_Å": "C1 0.00 0.00 0.60; H2 -1.23 -0.59 1.10; C3 1.27 0.12 1.34; C4 2.38 -0.81 1.45; H5 2.26 -1.89 1.58; C6 3.60 -0.07 1.90; H7 4.32 -0.54 2.58; C8 3.17 1.31 2.14; H9 3.74 2.02 2.74; C10 1.77 1.45 1.84; H11 1.10 2.12 2.39; O12 -2.18 -1.32 1.28; Ir(s) -0.25 -1.08 -1.27; Ir(s) -0.04 1.59 -0.64; Ir(s) 2.25 -0.29 -0.66; Ir(s) 4.64 0.54 0.09; Ir(s) 2.46 2.35 0.05; Ir(s) -1.70 -2.91 0.08; Ir(s) -3.79 -1.08 0.08"}}, "run_times": ["a search for a fragment's poses with the learned potential PET-MAD (83 atoms): 799 s on 16 vCPUs (Intel Xeon).", "a search for a step's saddles with the learned potential PET-MAD (84 atoms): 1,177 s on 16 vCPUs (AMD EPYC).", "rev-vdW-DF2 search for a saddle and its ends in our DFT code, with the learned potential PET-MAD choosing the steps (84 atoms): 814 s on 16 vCPUs (Intel Xeon).", "rev-vdW-DF2 relaxation of a slab in our DFT code (72 atoms): 37 s on 16 vCPUs (AMD EPYC).", "rev-vdW-DF2 single point on a slab in our DFT code, with a search for lower electronic states, 3 runs (72 to 84 atoms): 23 to 705 s each on 16 vCPUs (AMD EPYC, Intel Xeon).", "r²SCAN+rVV10 single point on a slab in our DFT code, with a search for lower electronic states, 2 runs (72 to 84 atoms): 120 to 419 s each on 16 vCPUs (AMD EPYC, Intel Xeon).", "optB88-vdW single point on a slab in our DFT code, with a search for lower electronic states, 2 runs (72 to 84 atoms): 48 to 299 s each on 16 vCPUs (AMD EPYC, Intel Xeon).", "RPBE single point on a slab in our DFT code, with a search for lower electronic states, 2 runs (72 to 84 atoms): 37 to 219 s each on 16 vCPUs (AMD EPYC, Intel Xeon).", "searches for saddles and their ends with a learned potential, and not DFT (84 atoms): 22 s on one shared H100.", "rev-vdW-DF2 force constants of an adsorbate by finite differences in our DFT code, 2 runs (84 atoms): 527 to 876 s each on 16 vCPUs (AMD EPYC)."]}